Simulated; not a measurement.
{"formula": "KB3O5", "space_group": "P2_1/c", "property": "relaxed structure and ground state", "method": {"name": "rev-vdW-DF2", "program": "VASP 6.6.1", "in_general": "The crystal is relaxed with density functional theory in VASP, a plane-wave PAW code, using rev-vdW-DF2, a nonlocal van der Waals functional, with spin. DFT starts from a learned potential's guess (PET-MAD or PET-OMat) where that lies near the starting structure, and from the starting structure too where the guess goes far. A few collinear magnetic orders are tried wherever a moment survives, and the relaxation keeps the starting symmetry unless such an order lowers it. All this is at 0 K, for perfectly ordered crystals, without zero-point energy, spin–orbit coupling or a Hubbard U. VASP gives the energies, forces and stresses, and our own optimiser moves the atoms and the cell, with the stress corrected for the finite cutoff."}, "structure": {"cell": {"a": 9.276, "b": 6.672, "c": 21.09, "beta": 94.61}, "sites": [["K", "4e", 0.0681, 0.0568, 0.2641], ["K", "4e", 0.2294, 0.6962, 0.5377], ["K", "4e", 0.3987, 0.6908, 0.3824], ["B", "4e", 0.0169, 0.2023, 0.1122], ["B", "4e", 0.1052, 0.1418, 0.9009], ["B", "4e", 0.1484, 0.0039, 0.4222], ["B", "4e", 0.2028, 0.0757, 0.6689], ["B", "4e", 0.2609, 0.2416, 0.5727], ["B", "4e", 0.3345, 0.2486, 0.9645], ["B", "4e", 0.3526, 0.7061, 0.217], ["B", "4e", 0.4139, 0.0232, 0.2787], ["B", "4e", 0.4875, 0.22, 0.372], ["O", "4e", 0.0172, 0.0045, 0.869], ["O", "4e", 0.06, 0.1563, 0.3947], ["O", "4e", 0.0804, 0.1921, 0.6697], ["O", "4e", 0.1148, 0.6941, 0.914], ["O", "4e", 0.1219, 0.1913, 0.063], ["O", "4e", 0.2209, 0.921, 0.7104], ["O", "4e", 0.2313, 0.0955, 0.9351], ["O", "4e", 0.2734, 0.0463, 0.4582], ["O", "4e", 0.3043, 0.1214, 0.6253], ["O", "4e", 0.3194, 0.8746, 0.2583], ["O", "4e", 0.3649, 0.2088, 0.0328], ["O", "4e", 0.3806, 0.1092, 0.3367], ["O", "4e", 0.3897, 0.7216, 0.6543], ["O", "4e", 0.4701, 0.2274, 0.9335], ["O", "4e", 0.4694, 0.5839, 0.2508]], "relaxed_in": "rev-vdW-DF2", "starting_structure": "one from the Crystallography Open Database (Filatov et al., 2004), in which we moved two misplaced O atoms to complete its borate groups", "before_relaxation": {"space_group": "P2_1/c", "cell": {"a": 9.319, "b": 6.648, "c": 21.094, "beta": 94.38}, "sites": [["K", "4e", 0.0681, 0.0364, 0.2601], ["K", "4e", 0.2305, 0.6987, 0.5378], ["K", "4e", 0.4034, 0.6857, 0.3836], ["B", "4e", 0.0176, 0.2026, 0.112], ["B", "4e", 0.106, 0.1423, 0.9003], ["B", "4e", 0.1471, 0.0038, 0.4208], ["B", "4e", 0.2006, 0.0729, 0.6672], ["B", "4e", 0.255, 0.2394, 0.5708], ["B", "4e", 0.3315, 0.2496, 0.9634], ["B", "4e", 0.3526, 0.7031, 0.2159], ["B", "4e", 0.4161, 0.0157, 0.279], ["B", "4e", 0.4854, 0.2147, 0.3722], ["O", "4e", 0.0178, 0.0047, 0.8698], ["O", "4e", 0.0616, 0.157, 0.3927], ["O", "4e", 0.0824, 0.194, 0.6693], ["O", "4e", 0.1127, 0.6931, 0.9129], ["O", "4e", 0.1206, 0.1919, 0.0627], ["O", "4e", 0.2214, 0.916, 0.7075], ["O", "4e", 0.2298, 0.0962, 0.9343], ["O", "4e", 0.2695, 0.0461, 0.4576], ["O", "4e", 0.2992, 0.1155, 0.6224], ["O", "4e", 0.3292, 0.8743, 0.2507], ["O", "4e", 0.36, 0.2093, 0.0316], ["O", "4e", 0.3835, 0.098, 0.3376], ["O", "4e", 0.3934, 0.7232, 0.6542], ["O", "4e", 0.4656, 0.2299, 0.9328], ["O", "4e", 0.4668, 0.5771, 0.2489]]}}, "values": {"volume_Å3_per_atom": 12.05, "density_g_per_cm3": 2.32, "formation_energy_eV_per_atom": -2.523, "band_gap_eV": 5.14, "least_direct_gap_eV": 5.14, "magnetic_order": "none"}, "notes_on_the_results": {"notes": ["Relaxed KB₃O₅: space group P2_1/c, 108 atoms in the primitive cell, 12.05 Å³ per atom, 2.32 g/cm³", "Neighbours: K1 has 7 O at 2.61 to 3.19 Å [1 more O at 3.57 Å]. K2 has 10 O at 2.78 to 3.43 Å [1 more O at 3.75 Å]. K3 has 9 O at 2.72 to 3.14 Å [1 more O at 3.50 Å]. B1, B6 and B7 have 4 O at 1.47 to 1.50 Å. B2, B3, B4, B5, B8 and B9 have 3 O at 1.35 to 1.41 Å. O1, O2 and O9 have 2 B at 1.37 to 1.48 Å (119 to 129° apart) and 2 K (1 at 2.84 to 3.04 and 1 at 3.29 to 3.43 Å). O3, O4, O7 and O10 have 2 B at 1.36 to 1.50 Å (122 to 133° apart) and 2 K at 2.61 to 2.93 Å. O5, O6, O13 and O15 have 2 B at 1.35 to 1.49 Å (121 to 124° apart) and 1 K at 2.78 to 2.99 Å. O8, O11, O12 and O14 have 2 B at 1.36 to 1.48 Å (118 to 125° apart) and 2 K at 2.72 to 3.19 Å. The shortest K–B distance is 3.11 Å and K–K 3.60 Å.", "DFT ends in this structure both from the starting structure and from a learned potential's guess.", "Formation energy: −2.523 eV per atom, from bcc K (space group Im-3m), α-rhombohedral B (space group R-3m) and O₂ molecules.", "Magnetism: no moments survive from a start with parallel spins.", "Band gap (rev-vdW-DF2): 5.14 eV, direct, at Γ."]}, "run_times": {"this_calculation": ["The learned potential PET-MAD, first guess at the structure, which DFT may not use (108 atoms): 45 s on 4 vCPUs (AMD EPYC).", "VASP, rev-vdW-DF2 single point, 3 runs (108 atoms): from 17 min (6 k-points, spin-polarised, light settings) to 18 min (18 k-points) on 32 vCPUs (AMD EPYC), summing to 51 min.", "The learned potential PET-OMat, finite-difference Hessian to precondition DFT's relaxation, 2 runs (108 atoms): 96 s to 1.8 min each on 4 vCPUs (AMD EPYC).", "VASP, rev-vdW-DF2 relaxation, 2 runs (108 atoms): 40 min (6 k-points, 3 steps) and 55 min (4 k-points, 7 steps) on 32 vCPUs (Intel Xeon).", "VASP, rev-vdW-DF2 single point with band energies (108 atoms, 8 k-points, bands at 59 k-points): 1.8 h on 32 vCPUs (AMD EPYC).", "Together these used 137 vCPU-hours."]}}